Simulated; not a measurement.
{"formula": "Pb3O2(SeO3)", "space_group": "Cmc2_1", "property": "Seebeck coefficient against doping and temperature", "of": {"carriers": "electrons"}, "method": {"name": "Boltzmann equation at a constant relaxation time, on HSE06's bands with spin–orbit coupling, as our own script fitted them to its levels and r²SCAN's", "program": "The DFT code and BoltzTraP2 26.3.1", "known_error": "In our only tests with gaps over 1 eV in r²SCAN, on three oxides and TiCoSb, whose gaps reach 2.2 eV, it fell short of all 14 measured coefficients, typically by a third."}, "notes": ["BoltzTraP2 interpolated the bands from 159 k-points that symmetry leaves distinct, and misses further points near the edges by about 1 meV.", "Each mass is that of one parabolic band with as many electrons and the same conductivity or Seebeck coefficient.", "The values without an axis are for grains of all orientations side by side.", "While one sign of carrier conducts, the coefficient depends on how the relaxation time changes with energy, and not on its length. The second set of values has scattering in proportion to the density of states, which in doped crystals missed measurements by more, nearly always falling short, and sometimes had the wrong sign.", "Doping only moves the Fermi level in the static crystal's bands, which is crude at 10²¹ per cm³. Phonon drag and polarons are left out, and whether the crystal can be so doped or so heated isn't calculated.", "The remaining notes are on the crystal's structure and ground state.", "The gap in r²SCAN+rVV10 is typically 20 to 30% too narrow, by our tests.", "With spin–orbit coupling a gap in r²SCAN+rVV10 is usually too narrow, so it needn't be nearer the real one than the gap without."], "values": {"net_doping_per_cm3": [1e+18, 1e+19, 1e+20, 1e+21], "seebeck_coefficient_microvolt_per_K": {"300 K": [-429, -241, -123, -66], "600 K": [-600, -405, -236, -111], "900 K": [-692, -495, -306, -143]}, "seebeck_coefficient_with_scattering_by_density_of_states_microvolt_per_K": {"300 K": [-353, -164, -4, -24], "600 K": [-468, -272, -93, -24], "900 K": [-552, -355, -166, -43]}, "seebeck_coefficient_by_axis_microvolt_per_K": {"a": {"300 K": [-429, -241, -118, -63], "600 K": [-594, -400, -230, -110], "900 K": [-688, -491, -302, -143]}, "b": {"300 K": [-437, -252, -149, -61], "600 K": [-621, -426, -252, -102], "900 K": [-698, -500, -308, -132]}, "c": {"300 K": [-421, -232, -102, -78], "600 K": [-584, -390, -223, -124], "900 K": [-690, -494, -307, -158]}}, "conductivity_over_relaxation_time_1e18_per_ohm_m_s": {"300 K": [0.045, 0.44, 3.2, 20], "600 K": [0.029, 0.28, 2.5, 18], "900 K": [0.021, 0.21, 2.0, 16]}, "conductivity_over_relaxation_time_by_axis_1e18_per_ohm_m_s": {"a": {"300 K": [0.047, 0.45, 3.3, 18], "600 K": [0.029, 0.29, 2.5, 17], "900 K": [0.021, 0.21, 1.9, 15]}, "b": {"300 K": [0.04, 0.39, 3.2, 25], "600 K": [0.03, 0.29, 2.7, 21], "900 K": [0.023, 0.23, 2.2, 18]}, "c": {"300 K": [0.049, 0.47, 3.2, 15], "600 K": [0.028, 0.27, 2.3, 15], "900 K": [0.019, 0.19, 1.8, 14]}}, "fermi_level_above_the_conduction_band_bottom_eV": {"300 K": [-0.06, 0.0, 0.1, 0.24], "600 K": [-0.21, -0.09, 0.04, 0.22], "900 K": [-0.4, -0.22, -0.04, 0.19]}, "conductivity_mass_in_electron_masses": {"300 K": [0.62, 0.65, 0.87, 1.4], "600 K": [0.98, 0.99, 1.1, 1.6], "900 K": [1.3, 1.3, 1.4, 1.8]}, "seebeck_mass_in_electron_masses": {"300 K": [0.6, 0.63, 1.0, 2.3], "600 K": [1.1, 1.2, 1.4, 2.0], "900 K": [1.6, 1.6, 1.7, 1.9]}, "highest_power_factor_over_relaxation_time_1e10_W_per_m_K2_s": {"300 K": 8.9, "600 K": 23, "900 K": 33}, "doping_at_that_power_factor_per_cm3": {"300 K": 7e+20, "600 K": 7e+20, "900 K": 8e+20}, "seebeck_coefficient_at_that_power_factor_microvolt_per_K": {"300 K": -78, "600 K": -130, "900 K": -159}, "with_a_coefficient_of_at_least_100_microvolt_per_K": {"highest_power_factor_over_relaxation_time_1e10_W_per_m_K2_s": {"300 K": 7.5}, "doping_at_that_power_factor_per_cm3": {"300 K": 3e+20}, "seebeck_coefficient_at_that_power_factor_microvolt_per_K": {"300 K": -101}}, "gap_of_these_bands_eV": 3.36}, "structure": {"cell": {"a": 10.523, "b": 10.64, "c": 5.728}, "sites": [["Pb", "4a", 0, 0.1182, 0], ["Pb", "8b", 0.2469, 0.1146, 0.4993], ["Se", "4a", 0, 0.3721, 0.5542], ["O", "4a", 0, 0.2198, 0.4664], ["O", "8b", 0.1284, 0.4308, 0.4063], ["O", "8b", 0.134, 0.0026, 0.2364]], "relaxed_in": "r²SCAN+rVV10", "starting_structure": "a measured one from the Crystallography Open Database"}, "ground_state": {"method": "r²SCAN+rVV10", "program": "dft", "energy_above_hull_meV_per_atom": 0, "magnetic_order": "none"}, "notes_on_the_results": {"notes": ["The bands are r²SCAN's, corrected by a fit to HSE06's own levels at 38 k-points. Near the edges the fit misses a point that is left out of it by about 2 meV, on average.", "The bands have a gap of 3.36 eV, against a gap of 2.81 eV in r²SCAN with spin–orbit coupling.", "Within 0.3 eV of their bottom, the conduction bands have minima at Γ (one valley), at a point near k = (0.17, 0, 0.26) (4 valleys, in one spin–orbit branch, 0.12 eV higher), at a point near k = (0.08, 0, 0.1) (one valley, in one spin–orbit branch, 0.18 eV higher), at Γ (one valley, in one spin–orbit branch, 0.19 eV higher) and further off at other points. Here k is in the reciprocal axes of the conventional cell. Valleys with a barrier of under 15 meV between them count as one. Where the coupling parts the spins, a valley that is named for a point may lie beside it.", "The highest power factor is sought among the dopings of 10¹⁷ to 10²¹ per cm³ that give the coefficient the carriers' own sign, and leave the Fermi level within 0.5 eV of the gap. At 300 K its coefficient is under 100 μV/K in size, so the carriers' own conduction of heat would leave a poor thermoelectric."]}, "run_times": {"this_property": ["r²SCAN single point, 2 runs (18 atoms): 18 s (36 k-points) and 44 s (128 k-points) on 4 vCPUs (AMD EPYC).", "r²SCAN single point with band energies (18 atoms, 36 k-points, bands at 53 k-points): 13 s on 16 vCPUs (AMD EPYC).", "r²SCAN single point with band energies, 2 runs (18 atoms, 36 k-points): 28 s (bands at 11 k-points) and 31 s (bands at 15 k-points) on 4 vCPUs (AMD EPYC).", "r²SCAN+SOC single point with band energies, 6 runs (18 atoms, 36 k-points): from 18 s (bands at 8 k-points) to 50 s (bands at 64 k-points) on 16 vCPUs, summing to 3.4 min.", "Gaussian-process model of a hybrid's correction to the bands, 3 runs: 2 to 3 s each on 4 vCPUs (AMD EPYC), summing to 7 s.", "HSE06+SOC single point with band energies, 5 runs (18 atoms, 3×3×3 k-mesh, bands at 6 k-points, light settings): 1.8 to 4.4 min each on 32 vCPUs, summing to 15 min.", "BoltzTraP2, band interpolation and Boltzmann transport (18 atoms, 22 bands, 159 irreducible k-points): 8 s on 4 vCPUs (AMD EPYC).", "BoltzTraP2, band interpolation and search for valleys (18 atoms, 22 bands, 159 irreducible k-points): 3 s on 4 vCPUs (AMD EPYC).", "Together these used 9.3 vCPU-hours."]}}